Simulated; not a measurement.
{"formula": "La5AlGe2", "space_group": "I4/mcm", "property": "a calculation that gave no result", "of": {"calculation": "magnetocrystalline anisotropy", "settings": {"functional": "r2SCAN", "self-consistent": false}}, "method": {"name": "magnetocrystalline anisotropy, for the crystal as relaxed in r²SCAN", "program": "dft"}, "caution": "The crystal's structure or ground state is in some doubt; see the notes after the results.", "structure": {"cell": {"a": 8.179, "c": 14.369}, "sites": [["La", "4c", 0, 0, 0], ["La", "16l", 0.1766, 0.6766, 0.1449], ["Al", "4a", 0, 0, 0.25], ["Ge", "8h", 0.3792, 0.8792, 0]], "relaxed_in": "r²SCAN", "starting_structure": "a calculated one from the Alexandria database"}, "ground_state": {"method": "r²SCAN", "program": "dft", "energy_above_hull_meV_per_atom": 48, "magnetic_order": "ferromagnetic", "kind_of_order_is_decided_in_this_method": false}, "notes_on_the_results": {"notes": ["The anisotropy is not settled, since the spins' response to spin–orbit coupling could not be solved.", "The remaining notes are on the crystal's structure and ground state.", "The magnetic order is undecided, since a rougher run with opposed spins, which are slight within the atomic spheres, ended near or below parallel spins and wasn't followed up. DFT often gives a metal weak moments that the real one lacks, so this one's may not be real."]}, "run_times": {"this_calculation": ["r²SCAN single point with force-theorem magnetic anisotropy, stopped by an error, 2 runs (16 atoms, 75 k-points, spin-polarised): 71 s to 3.6 min each on 16 vCPUs (AMD EPYC)."]}}